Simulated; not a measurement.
{"formula": "Y2Mg3Ga2", "space_group": "C2/m", "property": "orbital make-up of the electronic states", "method": {"name": "r²SCAN, with Löwdin's projections of the states", "program": "our DFT code", "known_error": "In our tests on 61 crystals, our DFT code and VASP agreed within 0.05 eV on a centre and 1 point on a share nine times in ten, but another choice of orbitals often changes a share by 10 to 60% of itself, and typically moves a centre by 0.1 eV, or by 0.3 for an early metal's d and 0.7 for a metal's p."}, "notes": ["Our DFT code projects the states on free atoms' orbitals, made orthogonal by Löwdin's method, and our own script averages over energy, so counts and shares are approximate.", "A shell's centre is the mean energy of the middle 80% of its filled states, over all its element's atoms, and its marks are the means around their 10% and 90% points. Its count includes its share of the bonds, so a formally empty shell has one too.", "Energies are from the Fermi level, and states are counted down to −17 eV. A shell may have gaps between its marks, so its centre is a mean and needn't be a level. Weight in a distant band can pull a mark far out, and the centre too.", "Densities of states are of both spins, and are converged to about 5%, except beside narrow peaks and in dips. Those at the Fermi level are averaged over about 0.1 eV, so beside a steep edge they take in its tail.", "The rest of the states lies in shells that aren't named, such as most elements' outer s, or in no orbital, as between the atoms. Most metals' empty p shells aren't projected on, so their neighbours' counts and shares take in part of that weight.", "The d shell of Y is wide enough to take in part of the neighbours' states, so its weight in the filled states and at the Fermi level can be too high."], "values": {"filled_shells": {"Y 4d": {"electrons_per_atom": 2.2, "centre_eV": -1.48, "lower_mark_eV": -5.1, "upper_mark_eV": -0.2}, "Ga 4s": {"electrons_per_atom": 1.3, "centre_eV": -6.32, "lower_mark_eV": -8.0, "upper_mark_eV": -2.3}, "Ga 4p": {"electrons_per_atom": 2.9, "centre_eV": -2.04, "lower_mark_eV": -4.9, "upper_mark_eV": -0.5}}, "states_at_the_fermi_level_per_eV_per_atom": 0.64, "mean_states_per_eV_per_atom_in_ranges_from_the_fermi_level": {"−1.5 to 0 eV": 0.65, "−0.3 to 0 eV": 0.65, "0 to 0.3 eV": 0.61, "0 to 1.5 eV": 0.46}, "shares_at_the_fermi_level_percent": {"Y 4d": 56, "Ga 4p": 21, "Ga 4s": 1, "the rest": 21}, "states_at_the_fermi_level_per_eV_per_atom_of_its_element": {"Y 4d": 1.26, "Ga 4s": 0.028, "Ga 4p": 0.48}}, "structure": {"cell": {"a": 10.743, "b": 4.322, "c": 7.099, "beta": 97.31}, "sites": [["Y", "4i", 0.3733, 0, 0.644], ["Mg", "2a", 0, 0, 0], ["Mg", "4i", 0.3192, 0, 0.1417], ["Ga", "4i", 0.0875, 0, 0.6388]], "relaxed_in": "r²SCAN", "starting_structure": "a calculated one from the Alexandria database"}, "ground_state": {"method": "r²SCAN", "program": "our DFT code", "energy_above_hull_meV_per_atom": 88, "magnetic_order": "none"}, "notes_on_the_results": {"notes": ["Within 1.5 eV of the Fermi level the density of states, per eV and atom and averaged over about 0.1 eV, is highest (0.76) at −0.70 eV. It stays above half of that from −2.58 to +0.78 eV, which reaches beyond those 1.5 eV. Within 1.5 eV of the Fermi level it is lowest (0.28) at +0.90 eV."]}, "run_times": {"this_property": ["Our DFT code, r²SCAN single point with density of states (7 atoms, 405 k-points, 2,560-point k-mesh for the density of states): 28 s on 16 vCPUs (AMD EPYC)."]}}